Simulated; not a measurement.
{"material": "amorphous SiO₂/largely crystalline HfO₂ with an oxide layer of 50% Lu and 50% Pm", "family": "dipole layers between amorphous silica and largely crystalline hafnia", "design": {"dopant": "Lu", "codopant": "Pm", "share": 50}, "added_cations_1e14_per_cm2": {"Lu": 3.63, "Pm": 3.63}, "method": "Learned potentials made this structure. NEP89 quenched the two films, and PET-MAD relaxed them, and then, with every mass set to 25 u, melted the middle of the stack at 5000 K, held it at 3200 K for 4.5 ps, cooled it to 1400 K in 9 ps and then to 100 K, and relaxed it. r²SCAN in our DFT code at 500 eV (PAW, Γ point, dipole correction) then relaxed it for up to 12 steps, towards 0.12 eV/Å. Atoms tagged 0 stayed where the potentials put them, and those tagged 2 moved as one body. The undoped stacks' and crystalline oxides' values were calculated beforehand in our DFT code, with the same PAW files. A threshold shift is the vacuum step of a blank, which is the same stack with a layer of HfO₂, less this stack's. The learned potential is poor for open 4f shells, so it melted La in place of Pm, and only the DFT relaxation tells the two apart. There Pm is trivalent, with its 4f electrons held in the core, so their levels are left out of the gap.", "check_against_measurements": "This method missed its check: for six elements, differences between mean shifts were 0.32 V off, where 0.25 was allowed and predicting no change gives 0.44. That supports a large change's direction, and not its size. The other quantities are unchecked. No measured shift was compared for Lu. No measured shift was compared for Pm.", "limits": "There is no silicon channel, gate metal or fixed charge, and the layer was put at the interface by hand. The potentials have no explicit long-range electrostatics. PET-MAD's energies favour large dipoles more than r²SCAN's do, so it probably exaggerates differences between layers. The slab's free faces can set its gap. The melt's height is fixed by an assumed volume for each oxide, which the added thickness mostly repeats.", "note": "This is one small glass. Its step scatters from glass to glass by 0.6 to 1.2 V, depending on the layer, so only the mean of many is a prediction. A state's shares are as our DFT code divides it among the atoms, and another division would give other shares.", "caution": "Some of these results are doubtful; see the notes after them.", "zero_of_the_shifts": "The blank only adds HfO₂ to HfO₂, which should shift nothing, yet its vacuum step lies 0.26 ± 0.05 V from that of the stack with no layer, for an unknown cause. So the zero of these shifts is unsure by about that much, and those from the blank were mostly more negative than the measured ones.", "threshold_shift_of_all_cells_V": {"mean": -0.48, "standard_error": 0.073, "cells": 127, "mean_from_the_stack_with_no_layer": -0.215}, "r2SCAN": {"vacuum_step_hafnia_less_silica_eV": -1.438, "slab_gap_eV": 4.497, "highest_filled_state_shares": {"Si": 0.0, "O": 0.95, "Hf": 0.04, "Lu": 0.0, "Pm": 0.0}, "lowest_empty_state_shares": {"Si": 0.0, "O": 0.41, "Hf": 0.56, "Lu": 0.0, "Pm": 0.02}, "threshold_shift_V": -0.414, "largest_force_left_eV_per_angstrom": 0.092, "dopants": {"Lu": {"effective_coordination_number": 4.43, "oxygen_bond_angstrom": 2.155, "share_of_its_oxygens_on_Si": 0.59, "share_of_its_oxygens_on_Hf": 0.35}, "Pm": {"effective_coordination_number": 4.87, "oxygen_bond_angstrom": 2.337, "share_of_its_oxygens_on_Si": 0.47, "share_of_its_oxygens_on_Hf": 0.53}}, "Si_O_Si_bridges": 41, "oxygens_on_one_Si": 14, "O_O_bonds": 0}, "structure_from_the_learned_potentials": {"cell_angstrom": [10.5, 10.5, 29.0], "elements": "Si Si Si O O O O O Si O O O O O O O O O Si O Si O O O Si O O O O O Si O Si O O Si Si O Si Si Si O O O Si O O O Si O O Si O Si Si O O O O O O O O Si O O O Si Si O Si Si Hf O O Hf Hf O Hf O O O O O O Hf O Hf O Hf Hf O O Hf Hf O O O O Hf O O Hf O O O O Hf Hf Hf O Hf O O O O O Hf O O O O O Hf O Hf Hf O Hf O O O Hf O Hf O O O O O Hf O O O O O Lu O O O O Lu O Pm Lu O Pm O Pm O O Lu O Pm", "tags": "10100011001001011011010010101011010110001111011001101101000110010101100012212221222112122222121212221112112111221111212111212122111122222121112111111111111111111111", "positions_angstrom": [[4.533, 8.262, 11.352], [5.356, 6.507, 5.808], [5.507, 1.708, 9.136], [4.18, 5.397, 5.647], [1.628, 4.806, 5.576], [1.114, 8.47, 7.742], [4.785, 2.682, 10.242], [4.411, 3.003, 13.45], [8.049, 5.33, 6.02], [6.78, 2.412, 8.473], [3.158, 1.382, 11.722], [6.089, 2.103, 5.956], [2.906, 4.525, 7.871], [3.721, 0.338, 14.063], [0.042, 10.028, 5.944], [8.536, 6.024, 14.701], [4.485, 6.962, 12.311], [6.75, 5.894, 5.215], [3.123, 5.576, 9.117], [5.702, 9.22, 12.058], [1.043, 8.726, 6.15], [5.21, 8.062, 9.86], [2.514, 9.02, 5.591], [9.442, 9.755, 8.276], [0.91, 1.776, 9.309], [4.476, 9.098, 7.494], [3.133, 9.128, 11.258], [7.927, 3.803, 6.528], [8.484, 2.971, 11.501], [8.487, 1.21, 6.725], [9.428, 3.936, 10.669], [2.402, 2.376, 9.315], [0.017, 8.71, 8.9], [1.834, 5.886, 13.004], [3.513, 2.834, 5.934], [3.208, 2.621, 10.674], [7.468, 5.059, 13.952], [0.571, 7.324, 5.49], [4.574, 1.642, 6.308], [4.758, 7.742, 8.328], [4.151, 1.436, 13.017], [2.666, 3.871, 11.558], [6.054, 0.423, 9.977], [9.329, 1.252, 14.798], [0.358, 5.767, 5.929], [10.421, 2.831, 9.956], [0.754, 8.737, 10.325], [5.62, 6.753, 7.391], [9.351, 6.058, 8.454], [1.828, 5.746, 10.118], [8.893, 4.918, 9.508], [4.083, 9.208, 5.914], [4.427, 5.213, 9.972], [1.551, 5.148, 11.608], [9.804, 0.37, 7.148], [9.572, 7.432, 9.198], [4.896, 7.964, 5.189], [0.142, 5.61, 7.549], [4.504, 1.344, 7.912], [7.904, 10.461, 12.09], [7.958, 3.476, 14.409], [0.369, 1.413, 7.852], [4.37, 0.25, 5.49], [9.407, 2.851, 15.013], [9.456, 5.36, 5.193], [0.933, 10.018, 12.717], [3.315, 7.041, 8.495], [1.595, 9.722, 11.295], [6.418, 0.109, 11.508], [8.207, 6.273, 7.34], [3.06, 4.377, 6.248], [7.349, 2.369, 6.937], [8.214, 7.61, 16.051], [9.867, 5.272, 23.755], [6.371, 8.079, 23.81], [8.129, 10.328, 19.5], [1.121, 9.23, 23.379], [9.869, 0.022, 23.756], [8.118, 3.979, 23.384], [1.096, 6.336, 18.168], [1.119, 7.76, 21.989], [1.118, 5.236, 21.797], [2.868, 5.272, 23.75], [2.825, 0.828, 20.111], [9.819, 9.219, 19.912], [2.869, 1.396, 22.28], [1.246, 8.965, 18.22], [8.121, 9.229, 23.383], [6.366, 2.829, 23.811], [6.368, 1.393, 22.286], [1.119, 3.98, 23.378], [8.117, 2.508, 21.997], [0.382, 0.856, 17.832], [2.87, 6.646, 22.28], [8.052, 5.475, 19.622], [4.628, 10.485, 21.798], [9.589, 4.069, 19.551], [2.87, 8.082, 23.806], [4.624, 5.236, 21.799], [4.62, 3.98, 23.381], [1.369, 3.485, 18.467], [2.86, 6.034, 20.052], [0.971, 5.044, 19.682], [8.12, 7.759, 21.994], [7.094, 5.198, 12.412], [10.309, 7.566, 16.234], [8.118, 5.233, 21.8], [4.769, 5.258, 19.595], [2.821, 7.53, 18.2], [6.006, 2.334, 18.451], [4.622, 7.76, 21.992], [9.867, 1.394, 22.283], [6.532, 9.246, 19.576], [4.168, 3.423, 19.036], [6.66, 4.162, 19.059], [6.35, 6.428, 20.2], [8.118, 10.484, 21.801], [10.039, 7.793, 18.453], [6.368, 5.27, 23.758], [4.895, 0.64, 18.042], [3.356, 8.413, 16.43], [7.967, 1.573, 18.205], [1.118, 10.485, 21.796], [1.04, 0.012, 19.613], [9.872, 8.081, 23.807], [4.761, 10.176, 19.777], [4.623, 9.23, 23.381], [1.117, 2.509, 21.989], [3.057, 3.283, 17.212], [9.926, 1.296, 20.132], [6.296, 1.276, 20.191], [6.001, 5.024, 14.693], [6.37, 6.643, 22.284], [4.62, 2.51, 21.991], [9.868, 6.645, 22.282], [6.37, 0.02, 23.759], [2.87, 0.022, 23.749], [6.316, 8.011, 15.357], [2.867, 2.832, 23.804], [5.132, 3.088, 16.725], [9.844, 2.479, 18.318], [3.541, 8.664, 19.557], [9.87, 2.831, 23.808], [9.909, 6.497, 20.137], [2.676, 1.58, 16.426], [8.727, 9.183, 17.583], [5.045, 4.947, 11.914], [8.376, 6.536, 17.925], [4.385, 6.196, 17.841], [6.079, 0.667, 15.39], [1.021, 0.598, 10.426], [5.954, 2.717, 14.892], [0.063, 3.414, 14.064], [9.836, 1.294, 12.355], [4.082, 0.033, 16.13], [10.476, 4.749, 11.631], [0.108, 9.967, 15.89], [8.712, 9.105, 14.813], [0.644, 5.502, 14.971], [2.666, 4.823, 15.962], [5.74, 1.163, 12.555], [6.866, 9.724, 14.142], [9.6, 3.406, 16.514], [4.414, 6.538, 15.384]]}, "structure_after_r2SCAN": {"cell_angstrom": [10.5, 10.5, 29.0], "elements": "Si Si Si O O O O O Si O O O O O O O O O Si O Si O O O Si O O O O O Si O Si O O Si Si O Si Si Si O O O Si O O O Si O O Si O Si Si O O O O O O O O Si O O O Si Si O Si Si Hf O O Hf Hf O Hf O O O O O O Hf O Hf O Hf Hf O O Hf Hf O O O O Hf O O Hf O O O O Hf Hf Hf O Hf O O O O O Hf O O O O O Hf O Hf Hf O Hf O O O Hf O Hf O O O O O Hf O O O O O Lu O O O O Lu O Pm Lu O Pm O Pm O O Lu O Pm", "tags": "10100011001001011011010010101011010110001111011001101101000110010101100012212221222112122222121212221112112111221111212111212122111122222121112111111111111111111111", "positions_angstrom": [[4.488, 8.28, 11.337], [5.356, 6.507, 5.808], [5.499, 1.719, 9.11], [4.18, 5.397, 5.647], [1.628, 4.806, 5.576], [1.114, 8.47, 7.742], [4.824, 2.706, 10.224], [4.618, 3.034, 13.292], [8.049, 5.33, 6.02], [6.78, 2.412, 8.473], [3.274, 1.374, 11.689], [6.089, 2.103, 5.956], [2.906, 4.525, 7.871], [4.065, 0.276, 13.884], [0.042, 10.028, 5.944], [8.646, 6.348, 14.427], [4.52, 7.016, 12.349], [6.75, 5.894, 5.215], [3.109, 5.578, 9.105], [5.641, 9.269, 11.988], [1.043, 8.726, 6.15], [5.191, 8.046, 9.865], [2.514, 9.02, 5.591], [9.442, 9.755, 8.276], [0.928, 1.863, 9.289], [4.476, 9.098, 7.494], [3.098, 9.154, 11.233], [7.927, 3.803, 6.528], [8.753, 2.785, 11.345], [8.487, 1.21, 6.725], [9.538, 3.944, 10.581], [2.489, 2.254, 9.292], [0.017, 8.71, 8.9], [1.881, 6.072, 12.832], [3.513, 2.834, 5.934], [3.236, 2.634, 10.655], [7.653, 5.317, 13.659], [0.571, 7.324, 5.49], [4.574, 1.642, 6.308], [4.758, 7.742, 8.328], [4.376, 1.463, 12.88], [2.599, 3.842, 11.524], [6.018, 0.355, 9.829], [9.653, 1.637, 14.581], [0.358, 5.767, 5.929], [10.632, 3.17, 9.655], [0.734, 8.896, 10.316], [5.62, 6.753, 7.391], [9.351, 6.058, 8.454], [1.801, 5.745, 10.062], [8.838, 4.945, 9.514], [4.083, 9.208, 5.914], [4.397, 5.231, 9.992], [1.542, 5.166, 11.558], [9.804, 0.37, 7.148], [9.611, 7.421, 9.223], [4.896, 7.964, 5.189], [0.142, 5.61, 7.549], [4.504, 1.344, 7.912], [7.94, 10.248, 11.822], [8.186, 3.774, 14.142], [0.369, 1.413, 7.852], [4.37, 0.25, 5.49], [9.632, 3.243, 14.83], [9.456, 5.36, 5.193], [0.976, 10.061, 12.77], [3.315, 7.041, 8.495], [1.594, 9.831, 11.315], [6.459, 0.026, 11.318], [8.207, 6.273, 7.34], [3.06, 4.377, 6.248], [7.349, 2.369, 6.937], [8.358, 7.915, 15.777], [10.002, 5.572, 23.485], [6.505, 8.379, 23.54], [8.268, 10.636, 19.251], [1.255, 9.53, 23.109], [10.004, 0.322, 23.486], [8.253, 4.279, 23.114], [1.21, 6.629, 17.858], [1.254, 8.06, 21.719], [1.252, 5.535, 21.527], [3.002, 5.572, 23.481], [2.952, 1.129, 19.851], [9.969, 9.522, 19.653], [3.004, 1.696, 22.011], [1.395, 9.27, 17.94], [8.256, 9.529, 23.114], [6.501, 3.129, 23.541], [6.503, 1.693, 22.016], [1.253, 4.28, 23.109], [8.251, 2.808, 21.727], [0.527, 1.176, 17.563], [3.004, 6.946, 22.011], [8.191, 5.792, 19.346], [4.762, 10.785, 21.528], [9.734, 4.387, 19.316], [3.005, 8.382, 23.536], [4.759, 5.536, 21.529], [4.754, 4.28, 23.111], [1.508, 3.801, 18.182], [2.99, 6.345, 19.759], [1.105, 5.355, 19.399], [8.254, 8.059, 21.725], [7.306, 5.345, 12.105], [10.44, 7.936, 15.932], [8.253, 5.532, 21.531], [4.921, 5.55, 19.33], [2.962, 7.788, 17.901], [6.156, 2.64, 18.201], [4.756, 8.06, 21.723], [10.001, 1.694, 22.014], [6.677, 9.557, 19.308], [4.305, 3.725, 18.776], [6.803, 4.474, 18.796], [6.496, 6.732, 19.933], [8.253, 10.783, 21.531], [10.185, 8.112, 18.193], [6.503, 5.57, 23.488], [4.998, 0.976, 17.816], [3.473, 8.604, 16.128], [8.101, 1.854, 17.984], [1.252, 10.785, 21.527], [1.182, 0.315, 19.337], [10.007, 8.381, 23.537], [4.903, 10.472, 19.522], [4.757, 9.53, 23.112], [1.251, 2.809, 21.72], [3.21, 3.578, 16.942], [10.071, 1.592, 19.878], [6.42, 1.586, 19.936], [6.132, 5.246, 14.322], [6.505, 6.943, 22.015], [4.754, 2.81, 21.721], [10.003, 6.944, 22.012], [6.504, 0.32, 23.49], [3.005, 0.322, 23.479], [6.407, 8.202, 15.218], [3.002, 3.132, 23.535], [5.298, 3.435, 16.481], [9.975, 2.79, 18.099], [3.709, 8.97, 19.207], [10.004, 3.131, 23.538], [10.053, 6.814, 19.863], [2.856, 1.882, 16.113], [8.897, 9.521, 17.323], [5.202, 5.022, 11.873], [8.521, 6.87, 17.649], [4.563, 6.484, 17.578], [6.216, 0.94, 15.291], [0.906, 0.787, 10.554], [6.199, 2.956, 14.717], [0.371, 3.943, 14.157], [9.693, 1.016, 12.336], [4.168, 0.257, 15.984], [10.464, 4.804, 11.614], [0.112, 10.29, 15.733], [8.711, 9.515, 14.58], [0.886, 5.96, 14.811], [2.867, 5.179, 15.747], [5.955, 1.194, 12.363], [6.737, 9.911, 13.999], [9.532, 3.69, 16.377], [4.6, 6.743, 15.192]]}, "notes_on_the_results": {"known_limit": "Where our DFT code holds a lanthanide's 4f shell in the core, it uses pslibrary's PAW files with an added f projector. That projector was set by agreement with VASP, so a repeat in VASP isn't wholly independent. "}, "run_times": ["melt and quench of 2 cells with the learned potential PET-MAD, 64 runs (164 atoms): 2,799 to 5,466 s each on 4 vCPUs (AMD EPYC, Intel Xeon).", "r²SCAN relaxation in our DFT code, 128 runs (164 atoms): 192 to 1,588 s each on 16 vCPUs (AMD EPYC, Intel Xeon).", "HSE06 single point in our DFT code, 4 runs (164 atoms): 889 to 1,066 s each on 16 vCPUs (Intel Xeon)."]}